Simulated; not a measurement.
{"formula": "VRhIrPt", "space_group": "Pmmm", "property": "plasma frequency and Fermi velocity", "method": {"name": "r²SCAN", "program": "The DFT code and BoltzTraP2 26.3.1", "known_error": "In our tests on 28 metals, its plasma frequencies missed the measured ones by 13% in the median and were mostly too high, most of all in the magnets Fe and FeSn, at 1.7 and 2.6 times the measured."}, "notes": ["BoltzTraP2 interpolated the bands from 559 irreducible k-points. The sums over the Fermi surface are at 300 K, without spin–orbit coupling. The plasma frequency is Drude's, unscreened. All electrons are taken to have one mean free path λ, which isn't calculated. Correlations that make electrons heavier are left out.", "These are the figures of the magnetic order that is given, and can change much with that order.", "The remaining notes are on the crystal's structure and ground state.", "r²SCAN can give a metal moments that are too large, or that the real one lacks, and can choose the wrong order."], "caution": "The crystal's structure or ground state is in some doubt; see the notes after the results.", "structure": {"cell": {"a": 3.77, "b": 3.82, "c": 3.881}, "sites": [["V", "1a", 0, 0, 0], ["Rh", "1d", 0.5, 0, 0.5], ["Ir", "1f", 0.5, 0.5, 0], ["Pt", "1g", 0, 0.5, 0.5]], "relaxed_in": "r²SCAN", "starting_structure": "a calculated one from the Alexandria database"}, "values": {"plasma_frequency_eV": 5.72, "rms_fermi_velocity_1e5_m_per_s": 4.85, "resistivity_times_mean_free_path_1e-16_ohm_m2": 7.94, "lowest_plasma_frequency_eV": 5.68, "highest_plasma_frequency_eV": 5.79, "resistivity_times_mean_free_path_along_best_axis_1e-16_ohm_m2": 7.84, "resistivity_times_mean_free_path_along_worst_axis_1e-16_ohm_m2": 8.16, "spin_polarisation_of_current_percent": 16}, "ground_state": {"method": "r²SCAN", "program": "dft", "energy_above_hull_meV_per_atom": 24, "magnetic_order": "ferromagnetic", "kind_of_order_is_decided_in_this_method": false}, "notes_on_the_results": {"notes": ["The plasma frequency is 5.79 eV along a, 5.69 along b and 5.68 along c, with a root mean square of 5.72.", "The resistivity times λ is 7.84 × 10⁻¹⁶ Ω m² along a, 7.84 along b and 8.16 along c, with a harmonic mean of 7.94.", "The mean plasma frequency is 4.35 eV for the majority spin and 3.71 eV for the minority spin, which add in squares. In these sums the two spins have 0.53 and 0.22 states per eV and atom, with root-mean-square velocities of 4.37 and 5.85 × 10⁵ m/s. With one relaxation time, the current's spin polarisation is 16%, in favour of the majority spin.", "The remaining notes are on the crystal's structure and ground state.", "The magnetic order is undecided, since the lowest states are too close to rank with confidence."]}, "run_times": {"this_property": ["r²SCAN single point with band energies, 3 runs (4 atoms, 4,050 k-points, spin-polarised): from 16 s (bands at 559 k-points) to 22 s (bands at 320 k-points) on 16 vCPUs (AMD EPYC), summing to 57 s.", "BoltzTraP2, band interpolation and Boltzmann transport, 2 runs (4 atoms, 14 bands): 17 s (225 irreducible k-points) and 24 s (559 irreducible k-points) on 4 vCPUs (AMD EPYC).", "Together these used 18 vCPU-minutes."]}}